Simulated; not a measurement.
{"formula": "BaTe", "space_group": "Fm-3m", "property": "the gap in a hybrid whose share of exact exchange follows the crystal's screening", "method": {"name": "a dielectric-dependent hybrid, starting from the crystal as relaxed in r²SCAN+rVV10", "program": "dft", "run_in": "DD-r²SCANH with spin–orbit coupling", "in_general": "DD-r²SCANH is r²SCAN with a share 1/ε∞ of exact exchange at every range. Elements beyond Ni bring spin–orbit coupling, except beside some lanthanides. Zero-point motion, narrowing wide gaps by up to 1 eV, is omitted. Allowing for both, over 39 solids (Riemelmoser et al., 2026, Nat. Commun. 17, 8323) its mean error was 0.1 eV for gaps under 4.5 eV and 0.4 above. HSE06 rivals it only below 2 eV. The DFT code gives the permittivity and the levels, and our own scripts find the band edges among them.", "caveats": ["This hybrid has no fitted number, but its authors chose r²SCAN as its base by agreement with measured band gaps, and this crystal may have been among those compared."]}, "notes": ["That share is the inverse of the electronic permittivity, which by perturbation theory in r²SCAN is 5.37."], "structure": {"cell": {"a": 7.016}, "sites": [["Ba", "4a", 0, 0, 0], ["Te", "4b", 0.5, 0.5, 0.5]], "relaxed_in": "r²SCAN+rVV10", "starting_structure": "a measured one from the Crystallography Open Database"}, "values": {"band_gap_by_DD-r²SCANH_in_eV": 2.57, "excess_of_the_least_direct_gap_over_the_band_gap_by_DD-r²SCANH_in_eV": 0.41, "electronic_permittivity_by_r²SCAN": 5.37}, "notes_on_the_results": {"notes": ["The DFT code calculated the crystal as relaxed in r²SCAN+rVV10, with no atom moved, in the dielectric-dependent hybrid DD-r²SCANH, which here is r²SCAN with 18.6% exact exchange at every range.", "Band gap in DD-r²SCANH, with spin–orbit coupling: 2.57 eV, indirect, from Γ to X. The least direct gap is 2.97 eV, at X. Without the coupling the band gap is 2.86 eV."]}, "run_times": {"this_calculation": ["r²SCAN DFPT permittivity and Born charges with their ground state (2 atoms, 6×6×6 k-mesh, 6×6×6 k-mesh for the field's response in a reduced basis): 18 s on 4 vCPUs (AMD EPYC).", "r²SCAN-based global hybrid single point with band energies (2 atoms, 5×5×5 k-mesh, bands at 1 k-point): 11 s on 16 vCPUs (Intel Xeon).", "r²SCAN+SOC single point with band energies (2 atoms, 4×4×4 k-mesh, with a search for the band edges over many further k-points): 7 s on 4 vCPUs (AMD EPYC).", "r²SCAN-based global hybrid+SOC single point with band energies (2 atoms, 5×5×5 k-mesh, bands at 1 k-point): 43 s on 16 vCPUs (Intel Xeon).", "Together these used 16 vCPU-minutes."]}}